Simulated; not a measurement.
{"formula": "KPa2O5F", "space_group": "P4/mmm", "property": "refractive index and optical absorption", "method": {"name": "r²SCAN by independent particles, moved to HSE06's gap, without excitons, local fields, phonons or spin–orbit coupling", "program": "dft", "known_error": "In our tests on 54 crystals with direct gaps over 1.2 eV, it missed the refractive index measured below the gap by 3% on average, while Abbe numbers were about a quarter too high, and absorption near the edge was often only half the measured."}, "notes": ["If p, d or f levels of Pa form a band edge, spin–orbit coupling mixes them, which can brighten a weak or forbidden transition, though not one that parity forbids, and can shrink the spread between polarisations. r²SCAN misplaces the f levels of Pa, so the transitions from or to them are unreliable.", "The onsets share the error of HSE06's gap. In our three tests on gaps that end in an empty f level, HSE06 without spin–orbit coupling lay 0 to 1.1 eV above the measured optical gap.", "The remaining notes are on the crystal's structure and ground state.", "Few compounds of Pa have been made, so a missing competing phase is likelier than usual.", "Where empty 5f levels set the gap, that in r²SCAN can be far narrower than a hybrid functional's, and we haven't tested it against measurement.", "With spin–orbit coupling a gap in r²SCAN is usually too narrow, so it needn't be nearer the real one than the gap without."], "caution": "Some of these results are doubtful; see the notes after them.", "structure": {"cell": {"a": 4.277, "c": 8.984}, "sites": [["K", "1a", 0, 0, 0], ["Pa", "2h", 0.5, 0.5, 0.2411], ["O", "1c", 0.5, 0.5, 0], ["O", "4i", 0, 0.5, 0.2294], ["F", "1d", 0.5, 0.5, 0.5]], "relaxed_in": "r²SCAN", "starting_structure": "a calculated one from the Alexandria database"}, "values": {"refractive_index_at_long_wavelengths": 1.84, "electronic_permittivity": 3.37, "refractive_index_at_589_nm": 1.87, "refractive_index_at_589_nm_by_polarisation": {"across c": 1.92, "along c": 1.77}, "birefringence_at_long_wavelengths": 0.138, "birefringence_at_589_nm": 0.148, "abbe_number": 34, "onset_of_direct_absorption_at_1_per_μm_eV": 5.45, "onset_above_band_gap_eV": 0.4, "onset_of_direct_absorption_at_10_per_μm_eV": 5.66, "direct_absorption_at_589_nm_per_μm": 0, "efficiency_of_an_ideal_solar_cell_0.5_μm_thick_by_direct_absorption_percent": 0.0}, "ground_state": {"method": "r²SCAN", "program": "dft", "energy_above_hull_meV_per_atom": 67, "magnetic_order": "none"}, "notes_on_the_results": {"notes": ["Every transition is moved up by 1.57 eV, which makes the least direct gap 5.19 eV, as in HSE06. The band gap in HSE06 is 5.05 eV, and without phonons nothing is absorbed between the two.", "The transition across r²SCAN's least direct gap, at Γ, is forbidden or nearly so: its Kane energy 2|p|²/m is under 0.01 eV. The first transition at that point whose mean Kane energy is 1 eV or more lies 2.17 eV higher.", "Some polarisation reaches 1 per μm at 5.44 eV, and at 5.64 eV all of them do, a spread of 0.19 eV. By axis, it is first reached at 5.44 eV across c and 5.64 eV along c.", "Up to 12 eV, the mean ε₂, smoothed by 0.1 eV, has peaks of 4.4 at 6.0 eV, 5.1 at 7.9 eV, 4.3 at 8.5 eV and 2.8 at 10.7 eV.", "Spin–orbit coupling, which is left out, narrows the least direct gap by 0.47 eV, and may move the onsets by as much."]}, "run_times": {"this_property": ["HSE06 single point with band energies (9 atoms, 75 k-points, bands at 6 k-points): 53 s on 16 vCPUs (Intel Xeon).", "r²SCAN single point with independent-particle optics (9 atoms, 100 k-points, 50-point k-mesh for the optics, 93 bands, k·p interpolation between the k-points): 61 s on 4 vCPUs (Intel Xeon).", "r²SCAN single point with independent-particle optics (9 atoms, 100 k-points, 1 k-point for the optics, 43 empty bands): 12 s on 4 vCPUs (Intel Xeon).", "Together these used 19 vCPU-minutes."]}}